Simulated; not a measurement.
{"formula": "Rb4CrSe4", "space_group": "P4_2/nmc", "property": "band gap", "method": {"name": "HSE06, without phonons or spin–orbit coupling", "program": "dft", "known_error": "In our tests on 44 magnetic insulators of 3d metals, HSE06 missed the measured gap, mostly an edge of absorption, by 0.7 eV on average, and was usually too wide."}, "notes": ["The least direct gap is taken within one spin.", "HSE06's band edges were sought on its k-mesh, at points where the ground state's bands lie at or near their edges, and where its own levels pointed to a narrower gap. So a place that symmetry doesn't fix is usually taken from those bands, and is only rough.", "HSE06 can open a false gap in a magnetic chalcogenide, pnictide or intermetallic compound of V, Cr, Fe, Co or Ni that is really a metal, or make a real gap far too wide: in one of our tests three times the measured one.", "Coordinates of k are in the reciprocal axes of the conventional cell.", "The remaining notes are on the crystal's structure and ground state.", "r²SCAN+rVV10 can choose the wrong magnetic order, or give one to a crystal that really has none."], "caution": "The crystal's structure or ground state is in some doubt; see the notes after the results.", "structure": {"origin_choice": 2, "cell": {"a": 9.429, "c": 7.146}, "sites": [["Rb", "8g", 0.25, 0.0277, 0.5953], ["Cr", "2a", 0.75, 0.25, 0.75], ["Se", "8g", 0.25, 0.5438, 0.0712]], "relaxed_in": "r²SCAN+rVV10", "starting_structure": "a calculated one from the Alexandria database"}, "values": {"band_gap_eV": 1.88, "gap_type": "indirect", "valence_top_at": "Γ", "conduction_bottom_at": "near k = (0.44, 0, 0.47)", "least_direct_gap_eV": 1.99, "least_direct_gap_at": "near k = (0.33, 0, 0.33)"}, "ground_state": {"method": "r²SCAN+rVV10", "program": "dft", "energy_above_hull_meV_per_atom": 3, "band_gap_eV": 0.98, "magnetic_order": "ferromagnetic", "kind_of_order_is_decided_in_this_method": false}, "notes_on_the_results": {"notes": ["Both edges belong to the majority spin.", "The remaining notes are on the crystal's structure and ground state.", "The magnetic order is undecided, since the lowest states are too close to rank with confidence. The spins lie 7.1 Å or more apart and hardly couple, so they would be paramagnetic at all but the lowest temperatures.", "The gap depends on the order: in r²SCAN+rVV10 and on the same k-points, another state, with opposed spins and no net moment, has a gap that is 0.15 eV wider."]}, "run_times": {"this_property": ["HSE06 single point with band energies (18 atoms, 3×3×3 k-mesh, bands at 6 k-points, spin-polarised): 72 s on 32 vCPUs (Intel Xeon)."]}}